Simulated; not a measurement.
{"formula": "Sc3Ni8Ag", "space_group": "R3m", "property": "magnetic ground state among collinear orders", "method": {"name": "r²SCAN", "program": "dft", "known_error": "On metals of V to Ni other than oxides and halides in our tests, it told rightly whether a magnet has a net moment or is an antiferromagnet in 82 of 96, made strong magnets' net moments 14% too large on average, and gave moments to 13 of 22 that have no magnetic order. Its competing phases and elements may have used any of our builds. Put on one zero, their energies agreed within 0.13 meV per atom in nine of ten, but about one magnetic run in fifty ended in another state."}, "notes": ["The moments are spins alone, and a site's is that within a sphere whose radius is about 0.4 of its atom's shortest bond.", "A label such as Ni1 counts that element's sites, in the structure's order.", "This is the lowest state found from 13 collinear starts."], "caution": "Some of these results are doubtful; see the notes after them.", "values": {"magnetic_order": "ferromagnetic", "kind_of_order_is_decided_in_this_method": false, "net_moment_μB_per_formula_unit": 0.47, "magnetisation_T": 0.035, "site_moments_μB": {"Ni1": 0.09, "Ni2": 0.09, "Ni3": 0.08, "Ni4": 0.09}, "spin_polarisation_at_fermi_level_percent": -12}, "structure": {"cell": {"a": 4.811, "c": 23.639}, "sites": [["Sc", "3a", 0, 0, 0], ["Sc", "3a", 0, 0, 0.1294], ["Sc", "3a", 0, 0, 0.5126], ["Ni", "3a", 0, 0, 0.3183], ["Ni", "3a", 0, 0, 0.818], ["Ni", "9b", 0.1665, 0.8335, 0.4024], ["Ni", "9b", 0.1683, 0.8317, 0.9006], ["Ag", "3a", 0, 0, 0.6329]], "relaxed_in": "r²SCAN", "starting_structure": "a calculated one from the Open Quantum Materials Database"}, "ground_state": {"method": "r²SCAN", "program": "dft", "energy_above_hull_meV_per_atom": 0}, "notes_on_the_results": {"notes": ["Its moments are too faint for the states to be ranked, so the kind of order isn't decided.", "The polarisation is averaged over about 0.1 eV, and is negative since it favours the minority spin.", "DFT often gives a metal weak moments that the real one lacks, so this one's may not be real."]}}